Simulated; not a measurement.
{"material": "amorphous SiO₂/largely crystalline HfO₂ with an oxide layer of 75% Ti and 25% Yb", "family": "dipole layers between amorphous silica and largely crystalline hafnia", "design": {"dopant": "Ti", "codopant": "Yb", "share": 25}, "added_cations_1e14_per_cm2": {"Ti": 5.44, "Yb": 1.81}, "method": "Learned potentials made this structure. NEP89 quenched the two films, and PET-MAD relaxed them, and then, with every mass set to 25 u, melted the middle of the stack at 5000 K, held it at 3200 K for 4.5 ps, cooled it to 1400 K in 9 ps and then to 100 K, and relaxed it. r²SCAN in VASP at 420 eV (PAW, Γ point, dipole correction) then relaxed it for up to 12 steps, towards 0.12 eV/Å. Atoms tagged 0 stayed where the potentials put them, and those tagged 2 moved as one body. A threshold shift is the vacuum step of a blank, which is the same stack with a layer of HfO₂, less this stack's. The learned potential is poor for open 4f shells, so it melted Lu in place of Yb, and only the DFT relaxation tells the two apart. There Yb is trivalent, with its 4f electrons held in the core, so their levels are left out of the gap. Our DFT code has no PAW file of Eu, Gd or Yb with 4f in the core, so VASP calculated these cells. The undoped ones are our DFT code's.", "check_against_measurements": "This method missed its check: for six elements, differences between mean shifts were 0.32 V off, where 0.25 was allowed and predicting no change gives 0.44. That supports a large change's direction, and not its size. The other quantities are unchecked. Measured with Ti alone, in other stacks: about +0.25 V for 1 nm of its oxide (Maeng et al., Applied Physics Letters 96, 082905, 2010). No measured shift was compared for Yb.", "limits": "There is no silicon channel, gate metal or fixed charge, and the layer was put at the interface by hand. The potentials have no explicit long-range electrostatics. PET-MAD's energies favour large dipoles more than r²SCAN's do, so it probably exaggerates differences between layers. The slab's free faces can set its gap. The melt's height is fixed by an assumed volume for each oxide, which the added thickness mostly repeats.", "note": "This is one small glass. Its step scatters from glass to glass by 0.6 to 1.2 V, depending on the layer, so only the mean of many is a prediction. A state's shares are of its weight inside VASP's PAW spheres, and another division would give other shares.", "zero_of_the_shifts": "The blank only adds HfO₂ to HfO₂, which should shift nothing, yet its vacuum step lies 0.26 ± 0.05 V from that of the stack with no layer, for an unknown cause. So the zero of these shifts is unsure by about that much, and those from the blank were mostly more negative than the measured ones. This layer's mean shift is negative from the blank and positive from the stack with no layer, so the calculation doesn't show which way it moves a threshold.", "threshold_shift_of_all_cells_V": {"mean": -0.087, "standard_error": 0.07, "cells": 126, "mean_from_the_stack_with_no_layer": 0.182}, "r2SCAN": {"vacuum_step_hafnia_less_silica_eV": -2.004, "slab_gap_eV": 3.205, "highest_filled_state_shares": {"O": 0.98, "Si": 0.01, "Hf": 0.0, "Ti": 0.0, "Yb": 0.01}, "lowest_empty_state_shares": {"O": 0.08, "Si": 0.0, "Hf": 0.04, "Ti": 0.88, "Yb": 0.0}, "threshold_shift_V": 0.146, "largest_force_left_eV_per_angstrom": 0.17, "dopants": {"Ti": {"effective_coordination_number": 4.19, "oxygen_bond_angstrom": 1.86, "share_of_its_oxygens_on_Si": 0.39, "share_of_its_oxygens_on_Hf": 0.57}, "Yb": {"effective_coordination_number": 4.01, "oxygen_bond_angstrom": 2.113, "share_of_its_oxygens_on_Si": 0.88, "share_of_its_oxygens_on_Hf": 0.12}}, "Si_O_Si_bridges": 41, "oxygens_on_one_Si": 15, "O_O_bonds": 0}, "structure_from_the_learned_potentials": {"cell_angstrom": [10.5, 10.5, 29.0], "elements": "O O Si O Si O O O O O Si Si O O O O O O O Si O O Si O O O O O Si O O O O Si O Si O Si O O Si O O O Si O O O Si O Si Si Si Si Si O O O O O O O O O Si Si Si Si O Si O Si Hf O O O Hf Hf O O O O O O Hf Hf O O O O O O O O O O O O O O O Hf Hf O O Hf Hf O O Hf Hf O O O Hf O O Hf Hf Hf O Hf O O O O O Hf O O Hf Hf O Hf O O O O Hf Hf O O Hf Hf Ti Ti O O Ti O O Ti O Ti O O Yb O O O O O O O Ti Yb O", "tags": "00010011011110000011101100110101000001010110010010111111110011111000000011221221212122212111122122222211211112222122112211212112221121111212111211111111111111111111111", "positions_angstrom": [[3.497, 2.172, 6.289], [4.709, 10.22, 8.616], [0.591, 2.062, 8.651], [7.494, 2.664, 9.384], [2.102, 1.363, 6.299], [1.678, 7.81, 5.191], [0.794, 2.114, 10.249], [2.432, 3.383, 11.534], [9.574, 1.588, 8.307], [8.612, 0.782, 10.666], [6.787, 4.073, 9.81], [0.066, 6.837, 13.161], [5.377, 3.963, 10.567], [1.025, 2.388, 5.634], [9.637, 4.157, 6.382], [4.038, 8.484, 5.843], [7.383, 0.137, 8.258], [5.687, 0.768, 6.449], [3.342, 5.296, 10.209], [4.014, 4.239, 11.474], [10.419, 5.88, 10.068], [10.448, 8.305, 8.924], [4.582, 1.017, 9.575], [7.696, 4.977, 10.841], [1.365, 6.654, 7.572], [8.922, 6.267, 8.003], [8.309, 7.444, 10.339], [2.34, 7.722, 9.823], [2.509, 8.99, 5.949], [9.638, 2.897, 12.119], [2.26, 10.498, 5.424], [3.112, 1.13, 10.167], [4.19, 7.248, 8.22], [8.236, 1.189, 9.126], [9.948, 6.637, 5.656], [6.011, 10.142, 7.59], [7.526, 5.428, 5.962], [3.7, 6.816, 9.73], [5.747, 3.474, 6.364], [2.851, 7.591, 18.033], [4.978, 2.168, 6.904], [1.088, 5.6, 12.818], [0.557, 8.31, 12.744], [4.911, 2.234, 8.547], [9.001, 5.64, 6.511], [1.83, 0.707, 12.389], [5.216, 6.1, 6.324], [1.629, 1.094, 7.848], [2.109, 1.768, 11.227], [0.963, 3.523, 8.011], [7.866, 6.448, 11.563], [9.529, 6.981, 9.331], [9.094, 0.425, 14.865], [5.616, 1.734, 12.297], [10.055, 3.023, 16.203], [4.517, 2.893, 12.51], [4.033, 5.448, 12.686], [10.072, 1.579, 15.436], [6.573, 4.87, 8.417], [2.074, 9.091, 7.502], [5.366, 7.527, 17.065], [5.562, 0.98, 10.843], [8.95, 0.546, 13.268], [6.491, 2.335, 17.901], [8.642, 1.652, 12.083], [6.244, 4.941, 6.81], [4.938, 7.596, 6.852], [1.471, 7.997, 8.497], [6.199, 8.6, 7.124], [1.042, 6.544, 5.973], [1.518, 5.007, 5.689], [0.704, 3.779, 6.409], [8.116, 1.015, 18.449], [4.517, 10.326, 20.064], [6.398, 6.451, 21.994], [9.898, 3.928, 21.804], [4.483, 6.247, 18.45], [8.148, 5.335, 22.286], [8.144, 9.215, 23.739], [8.238, 2.522, 19.731], [6.398, 3.926, 21.802], [1.089, 2.56, 19.896], [2.898, 6.45, 21.995], [5.101, 8.071, 14.532], [4.647, 5.336, 22.286], [1.146, 0.088, 22.271], [8.151, 6.776, 23.806], [4.723, 2.532, 19.767], [9.897, 1.207, 21.986], [2.78, 10.205, 18.099], [9.878, 10.446, 18.219], [2.878, 2.201, 18.103], [4.762, 7.777, 19.748], [4.645, 9.216, 23.743], [4.648, 6.775, 23.809], [8.136, 7.889, 19.443], [6.395, 9.179, 21.79], [4.646, 3.962, 23.755], [9.898, 6.453, 21.984], [4.645, 1.52, 23.8], [9.898, 9.182, 21.788], [6.398, 7.925, 23.376], [3.565, 8.448, 16.068], [6.455, 10.314, 18.324], [2.898, 9.176, 21.789], [6.638, 3.804, 16.326], [9.869, 3.926, 19.636], [8.565, 3.665, 16.066], [7.149, 2.23, 12.439], [1.146, 5.336, 22.284], [9.898, 7.923, 23.371], [1.148, 3.962, 23.756], [1.147, 1.519, 23.802], [2.989, 6.658, 15.59], [2.898, 7.925, 23.376], [2.896, 1.202, 21.984], [6.649, 6.924, 12.528], [4.577, 0.963, 18.354], [9.897, 2.669, 23.384], [6.397, 2.668, 23.382], [4.658, 5.058, 20.148], [1.163, 1.099, 18.528], [8.146, 3.962, 23.758], [1.169, 5.096, 20.193], [2.896, 3.926, 21.8], [1.184, 10.302, 20.11], [7.643, 0.554, 15.654], [4.646, 0.086, 22.27], [1.142, 6.774, 23.806], [6.397, 1.203, 21.988], [6.462, 3.736, 19.671], [2.912, 3.607, 19.684], [8.147, 1.52, 23.804], [2.864, 8.914, 19.67], [8.043, 7.457, 15.962], [8.127, 4.967, 20.152], [1.11, 7.716, 19.94], [1.146, 9.214, 23.742], [9.874, 8.865, 19.578], [8.147, 0.089, 22.27], [2.785, 5.093, 18.272], [8.181, 10.346, 20.158], [6.503, 8.905, 19.742], [2.897, 2.668, 23.38], [9.775, 7.87, 16.032], [6.302, 7.102, 15.526], [4.834, 7.333, 10.768], [5.385, 0.562, 13.436], [1.19, 6.287, 18.635], [9.76, 9.505, 15.278], [6.03, 4.892, 17.982], [5.809, 0.771, 15.171], [10.086, 2.506, 17.815], [4.768, 7.175, 12.567], [3.374, 8.478, 12.59], [10.492, 7.82, 17.721], [2.033, 5.152, 14.66], [6.081, 5.377, 15.25], [4.7, 10.474, 16.361], [10.304, 5.254, 18.165], [0.149, 6.737, 14.825], [0.818, 3.865, 15.731], [5.496, 2.506, 15.389], [9.135, 6.348, 12.604], [1.996, 9.43, 13.118], [0.384, 4.308, 11.238], [2.282, 9.421, 14.902]]}, "structure_after_r2SCAN": {"cell_angstrom": [10.5, 10.5, 29.0], "elements": "O O Si O Si O O O O O Si Si O O O O O O O Si O O Si O O O O O Si O O O O Si O Si O Si O O Si O O O Si O O O Si O Si Si Si Si Si O O O O O O O O O Si Si Si Si O Si O Si Hf O O O Hf Hf O O O O O O Hf Hf O O O O O O O O O O O O O O O Hf Hf O O Hf Hf O O Hf Hf O O O Hf O O Hf Hf Hf O Hf O O O O O Hf O O Hf Hf O Hf O O O O Hf Hf O O Hf Hf Ti Ti O O Ti O O Ti O Ti O O Yb O O O O O O O Ti Yb O", "tags": "00010011011110000011101100110101000001010110010010111111110011111000000011221221212122212111122122222211211112222122112211212112221121111212111211111111111111111111111", "positions_angstrom": [[3.497, 2.172, 6.289], [4.709, 10.22, 8.616], [0.591, 2.062, 8.651], [7.522, 2.674, 9.374], [2.102, 1.363, 6.299], [1.678, 7.81, 5.191], [0.847, 2.115, 10.239], [2.48, 3.367, 11.553], [9.574, 1.588, 8.307], [8.655, 0.788, 10.653], [6.82, 4.078, 9.802], [0.188, 6.834, 13.031], [5.412, 3.941, 10.557], [1.025, 2.388, 5.634], [9.637, 4.157, 6.382], [4.038, 8.484, 5.843], [7.383, 0.137, 8.258], [5.687, 0.768, 6.449], [3.356, 5.256, 10.192], [4.058, 4.2, 11.445], [10.421, 5.912, 10.054], [10.448, 8.305, 8.924], [4.605, 1.014, 9.568], [7.721, 4.983, 10.836], [1.365, 6.654, 7.572], [8.922, 6.267, 8.003], [8.306, 7.458, 10.339], [2.357, 7.7, 9.818], [2.509, 8.99, 5.949], [9.723, 2.914, 12.085], [2.26, 10.498, 5.424], [3.156, 1.108, 10.207], [4.19, 7.248, 8.22], [8.236, 1.189, 9.126], [9.948, 6.637, 5.656], [6.011, 10.142, 7.59], [7.526, 5.428, 5.962], [3.71, 6.784, 9.711], [5.747, 3.474, 6.364], [3.206, 7.448, 17.767], [4.978, 2.168, 6.904], [1.21, 5.63, 12.632], [0.662, 8.314, 12.616], [4.911, 2.234, 8.547], [9.001, 5.64, 6.511], [1.846, 0.718, 12.406], [5.216, 6.1, 6.324], [1.629, 1.094, 7.848], [2.139, 1.762, 11.235], [0.963, 3.523, 8.011], [7.924, 6.442, 11.562], [9.517, 6.999, 9.318], [9.44, 0.453, 14.749], [5.718, 1.731, 12.237], [10.476, 3.024, 15.938], [4.564, 2.831, 12.481], [4.087, 5.397, 12.669], [10.492, 1.606, 15.123], [6.573, 4.87, 8.417], [2.074, 9.091, 7.502], [5.663, 7.388, 16.729], [5.644, 0.986, 10.784], [8.942, 0.589, 13.232], [6.793, 2.222, 17.614], [8.698, 1.696, 12.034], [6.244, 4.941, 6.81], [4.938, 7.596, 6.852], [1.471, 7.997, 8.497], [6.199, 8.6, 7.124], [1.042, 6.544, 5.973], [1.518, 5.007, 5.689], [0.704, 3.779, 6.409], [8.43, 0.853, 18.064], [4.874, 10.185, 19.78], [6.773, 6.279, 21.665], [10.273, 3.756, 21.475], [4.859, 6.119, 18.145], [8.523, 5.164, 21.957], [8.519, 9.043, 23.41], [8.627, 2.396, 19.307], [6.773, 3.755, 21.473], [1.473, 2.409, 19.613], [3.273, 6.278, 21.666], [5.297, 8.143, 14.336], [5.022, 5.165, 21.957], [1.521, -0.084, 21.942], [8.526, 6.604, 23.477], [5.089, 2.408, 19.498], [10.272, 1.036, 21.657], [3.172, 10.04, 17.79], [10.24, 10.368, 17.924], [3.256, 2.06, 17.833], [5.146, 7.648, 19.425], [5.02, 9.044, 23.414], [5.023, 6.603, 23.48], [8.514, 7.764, 19.124], [6.77, 9.007, 21.461], [5.021, 3.79, 23.426], [10.273, 6.281, 21.655], [5.021, 1.348, 23.471], [10.273, 9.01, 21.459], [6.774, 7.754, 23.047], [3.848, 8.441, 15.882], [6.785, 10.176, 18.043], [3.273, 9.005, 21.46], [7.028, 3.754, 16.052], [10.246, 3.776, 19.314], [8.958, 3.631, 15.87], [7.22, 2.319, 12.349], [1.522, 5.164, 21.956], [10.273, 7.752, 23.042], [1.523, 3.79, 23.428], [1.522, 1.348, 23.473], [3.223, 6.719, 15.251], [3.273, 7.753, 23.048], [3.272, 1.031, 21.655], [6.737, 6.917, 12.586], [4.952, 0.86, 18.106], [10.273, 2.497, 23.055], [6.772, 2.497, 23.053], [5.023, 4.923, 19.837], [1.538, 0.983, 18.23], [8.521, 3.79, 23.429], [1.569, 4.935, 19.874], [3.271, 3.754, 21.472], [1.562, 10.152, 19.79], [8.107, 0.584, 15.742], [5.021, -0.085, 21.941], [1.518, 6.603, 23.477], [6.772, 1.031, 21.659], [6.838, 3.591, 19.355], [3.282, 3.48, 19.37], [8.522, 1.348, 23.475], [3.235, 8.772, 19.37], [8.269, 7.632, 15.696], [8.503, 4.801, 19.85], [1.478, 7.576, 19.659], [1.521, 9.043, 23.413], [10.238, 8.759, 19.276], [8.522, -0.082, 21.942], [3.179, 4.957, 17.951], [8.541, 10.202, 19.834], [6.886, 8.762, 19.435], [3.272, 2.497, 23.051], [10.047, 7.908, 15.834], [6.614, 7.09, 15.136], [4.908, 7.233, 10.727], [5.624, 0.484, 13.312], [1.567, 6.169, 18.337], [10.155, 9.532, 15.026], [6.413, 4.784, 17.704], [6.226, 0.71, 14.995], [10.584, 2.457, 17.514], [4.818, 7.188, 12.53], [3.46, 8.479, 12.487], [10.839, 7.764, 17.48], [2.419, 5.126, 14.309], [6.486, 5.32, 14.99], [5.055, 10.46, 16.13], [10.64, 5.164, 17.9], [0.33, 6.729, 14.68], [1.2, 3.897, 15.442], [5.915, 2.454, 15.106], [9.214, 6.36, 12.577], [2.077, 9.437, 13.068], [0.446, 4.305, 11.133], [2.496, 9.443, 14.821]]}, "run_times": ["melt and quench of 2 cells with the learned potential PET-MAD, 64 runs (167 atoms): 2,597 to 5,814 s each on 4 vCPUs (AMD EPYC, Intel Xeon).", "r²SCAN relaxation in VASP, 128 runs (167 atoms): 1,083 to 16,173 s each on 16 vCPUs (AMD EPYC, Intel Xeon).", "HSE06 single point in VASP, 4 runs (167 atoms): 1,856 to 2,210 s each on 16 vCPUs (AMD EPYC, Intel Xeon)."]}